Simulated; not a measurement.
{"formula": "BiRuSe", "space_group": "P2_1/c", "property": "Mössbauer parameters", "of": {"nucleus": "99Ru"}, "method": {"name": "r²SCAN", "program": "dft", "known_error": "In our tests its isomer shifts missed 11 measured ones by 0.06 mm/s on average, of a range of 1.9."}, "notes": ["The parameters are for atoms at rest. Velocities are for the γ ray of 89.4 keV. The coupling is eQVzz, for the excited level's tabulated quadrupole moment Q of +231 mb (Stone, IAEA, INDC(NDS)-0833, 2021).", "The isomer shift is against Ru metal, from the density at the nucleus by a straight line that is fitted to the measured shifts of 11 sites. Four of those are complex ions, which we calculated in salts of our own choice. We haven't compared this nucleus's calculated couplings with measured ones.", "Spin–orbit coupling is left out, which can move the gradients at and beside Bi. In our tests it moved some heavy elements' by next to nothing, and Bi's in Bi₂Se₃ by over half.", "The remaining notes are on the crystal's structure and ground state.", "Without spin–orbit coupling, the gap in r²SCAN of a compound of Pb, Bi or Po can be far wider than the real one, as it is in PbTe and Bi₂Te₃."], "values": {"sites": {"Ru": {"isomer_shift_mm_per_s": -0.59, "quadrupole_coupling_mm_per_s": -0.45, "Vzz_1e21_V_per_m2": -5.75, "asymmetry": 0.19, "Vzz_axis": "towards a neighbouring Se"}}}, "structure": {"cell": {"a": 6.55, "b": 6.444, "c": 6.568, "beta": 113.34}, "sites": [["Bi", "4e", 0.145, 0.1375, 0.3749], ["Ru", "4e", 0.2966, 0.5123, 0.3024], ["Se", "4e", 0.3524, 0.6356, 0.6761]], "relaxed_in": "r²SCAN", "starting_structure": "a calculated one, made by putting other elements into a structure from the Materials Project or the Crystallography Open Database and relaxing it with the learned potential PET-OMat"}, "ground_state": {"method": "r²SCAN", "program": "dft", "energy_above_hull_meV_per_atom": 0, "magnetic_order": "none"}, "notes_on_the_results": {"notes": ["By Löwdin's projections, Ru's d orbitals hold 7.47 electrons, and dxy + dx²−y² − (dxz + dyz)/2 − dz² is −0.21, with z along the axis of Vzz. These counts move charge from anions to cations, so they compare only between sites with like neighbours, and to about 0.03 electron. A positive imbalance makes Vzz more positive, but uneven p orbitals, which aren't counted, often outweigh it."]}, "run_times": {"this_property": ["r²SCAN single point with electric field gradients (12 atoms, 150 k-points): 22 s on 4 vCPUs (AMD EPYC).", "r²SCAN single point (12 atoms, 150 k-points): 35 s on 4 vCPUs (AMD EPYC).", "Together these used 3.8 vCPU-minutes."]}}